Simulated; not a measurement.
{"material": "Pnma SrHfO₃(010) on P4/mmm TiAl(110)", "what": "A dielectric film's permittivity, and the inverse capacitance of its ideal interface, calculated in r²SCAN+rVV10", "check_against_measurements": "The interface capacitance from this method failed its check against measurements, so it is only an ideal, abrupt interface's and shouldn't be taken for a real device's. On six measured capacitors it did worse than guessing, being about 60 m²/F too low for two of amorphous Al₂O₃, for which sapphire stood in, and from 7 too low to 9 too high for the others. The permittivities were far better than guessing, but also missed the bars that were set beforehand: the static one through a few crystals with soft modes, and the electronic one narrowly.", "cell": {"method": "Both lattices are from r²SCAN+rVV10 in VASP, and the electrode is strained to fit the film. This is the pair's smallest fit, whose faces needn't be those that would grow. The learned potential PET-MAD, with D3's dispersion, relaxed 32 placings and chose the endings and how the two lie. r²SCAN+rVV10 in our DFT code then relaxed the stack to 0.01 eV/Å, within any symmetry that it nearly had, and with the electrode's last 3 Å held where that potential left it. The DFT runs have no spin. It wasn't searched for unstable modes, and nothing tests whether the two would react.", "film": {"bulk_lattice_lengths_A": [5.779, 8.146, 5.761], "atoms": 70, "thickness_between_outer_atoms_A": 26.7, "plane_at_the_interface_before_relaxing": "2 Hf and 2 O"}, "electrode": {"bulk_lattice_lengths_A": [2.806, 2.806, 4.061], "atoms": 20, "thickness_between_outer_atoms_A": 7.9, "plane_at_the_interface_before_relaxing": "2 Ti and 2 Al", "strain_in_the_plane": "+2.8% and +0.4%"}, "shortest_distance_across": "1.89 Å, from the electrode's Al to the film's O"}, "with_frozen_ions": {"method": "r²SCAN+rVV10, with electrons and then holes drawn in by a charged sheet over the film. The ions are frozen.", "program": "our DFT code", "no_value": "The gate changed the filling of the film's own levels by more than our limit, which is 2% of the added carriers, with both electrons and holes. That says nothing of a real stack's leakage, since this functional's gaps are too narrow and the levels may belong to the film's cut faces."}, "bulk_crystal": {"method": "The dielectric response of the film's bulk crystal in r²SCAN+rVV10, along the film's normal, at 0 K and in a fixed cell", "program": "our DFT code", "known_error": "Against measurements, the electronic value was 5% too high on average (41 crystals). The static one was a median of 5% off (43), but up to 60% too high where a mode is soft, and over three times too high in rutile.", "pressure_at_this_lattice_GPa": -0.3, "static_permittivity": 29.0, "electronic_permittivity": 4.09}, "structure": {"about": "As relaxed above. The first 70 atoms are the film's.", "cell_in_the_plane_A": [[5.761, 0.0], [0.0, 5.779]], "symbols": "Sr Sr O O O O Hf Hf O O Sr Sr O O O O Hf Hf O O Sr Sr O O O O Hf Hf O O Sr Sr O O O O Hf Hf O O Sr Sr O O O O Hf Hf O O Sr Sr O O O O Hf Hf O O Sr Sr O O O O Hf Hf O O Ti Al Ti Al Ti Al Ti Al Ti Al Ti Al Ti Al Ti Al Ti Al Ti Al", "positions_A": "3.01 0.22 42.30; 5.67 3.11 42.30; 3.25 2.75 42.44; 5.43 5.64 42.44; 1.19 1.73 40.66; 1.74 4.62 40.66; 0.03 0.02 40.44; 2.89 2.91 40.44; 4.60 4.08 40.17; 4.08 1.19 40.17; 2.92 5.63 38.35; 5.76 2.74 38.35; 2.52 2.98 38.37; 0.40 0.09 38.37; 4.14 1.25 36.62; 4.54 4.14 36.62; 2.90 2.89 36.33; 0.02 0.00 36.33; 1.66 4.53 36.04; 1.27 1.64 36.04; 2.87 0.15 34.30; 0.05 3.04 34.30; 3.30 2.80 34.29; 5.38 5.69 34.29; 1.27 1.64 32.56; 1.65 4.53 32.56; 0.02 0.00 32.26; 2.90 2.89 32.26; 4.53 4.15 31.96; 4.15 1.26 31.96; 2.93 5.63 30.23; 5.75 2.74 30.23; 2.50 2.98 30.22; 0.43 0.09 30.22; 4.15 1.26 28.49; 4.53 4.15 28.49; 2.90 2.89 28.19; 0.02 0.00 28.19; 1.65 4.52 27.89; 1.27 1.64 27.88; 2.87 0.16 26.16; 0.05 3.04 26.15; 3.30 2.80 26.15; 5.38 5.70 26.15; 1.27 1.64 24.39; 1.66 4.53 24.42; 0.01 0.00 24.12; 2.91 2.90 24.12; 4.54 4.14 23.82; 4.15 1.25 23.82; 2.92 5.64 22.08; 5.75 2.73 22.06; 2.53 3.00 22.08; 0.39 0.07 22.08; 4.14 1.24 20.35; 4.58 4.11 20.20; 2.88 2.89 20.05; 0.05 5.76 20.04; 1.72 4.59 19.81; 1.24 1.68 19.82; 2.94 0.13 18.00; 5.71 2.82 17.99; 3.22 2.70 17.99; 5.44 0.17 18.00; 1.46 1.45 15.88; 1.46 4.35 16.76; 0.10 5.70 16.00; 2.81 3.00 16.00; 4.33 4.35 15.76; 4.34 1.46 15.74; 4.33 4.35 6.02; 4.33 1.46 6.00; 2.90 2.91 7.95; 0.02 2.91 7.91; 4.34 4.35 9.89; 4.34 1.46 9.86; 2.95 2.85 11.79; 0.03 2.91 11.83; 4.34 4.35 13.67; 4.34 1.46 13.86; 1.45 1.46 6.02; 1.45 4.35 6.00; 0.02 0.02 7.95; 2.90 0.02 7.91; 1.46 1.46 9.89; 1.46 4.35 9.89; 5.73 0.08 11.79; 2.89 0.01 11.84; 1.46 1.46 13.70; 1.45 4.35 13.57"}, "run_times": ["structure search with the learned potential PET-MAD and D3 (90 atoms): 160 s on 16 vCPUs (AMD EPYC).", "r²SCAN+rVV10 relaxation of the stack in our DFT code (90 atoms): 779 s on 16 vCPUs (AMD EPYC).", "r²SCAN+rVV10 gating of the stack with frozen ions in our DFT code, 2 runs (90 atoms): 922 to 969 s each on 16 vCPUs (AMD EPYC).", "r²SCAN+rVV10 dielectric response of the bulk crystal in our DFT code (20 atoms): 150 s on 16 vCPUs (AMD EPYC)."]}